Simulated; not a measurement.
{"formula": "BeTe", "space_group": "F-43m", "property": "an insulator's gap by self-consistent GW, with excitons in the screening", "method": {"name": "QSGW with the vertex, starting from the crystal as relaxed in r²SCAN", "program": "VASP 6.6.1; our DFT code", "as_run": ["QSGW with the vertex, by VASP on top of our DFT code's G₀W₀, on the structure that r²SCAN relaxed in our DFT code, without spin–orbit coupling or phonons. Starting from HSE06, the levels and orbitals are iterated in both G and the screening, first plainly and then with the attraction between electrons and holes in the screening."], "by_quantity": ["band gap, least direct gap: QSGW with the vertex"], "in_general": "Quasiparticle self-consistent GW, with a vertex that adds the attraction between electrons and holes to its screening, and so removes most of plain QSGW's excess. A like method missed measured gaps by 0.3 eV on average over 101 crystals (Großmann and colleagues, 2025). Spin–orbit coupling and phonons, which both narrow gaps, are left out. Our DFT code calculates the first step and VASP the further cycles. Our own scripts extrapolate the first step in plane waves and k-points, add the cycles' change, corrected for their coarse mesh, and interpolate onto denser bands."}, "notes": ["QSGW with the vertex, by VASP on top of our DFT code's G₀W₀, on the structure that r²SCAN relaxed in our DFT code, without spin–orbit coupling or phonons. Starting from HSE06, the levels and orbitals are iterated in both G and the screening, first plainly and then with the attraction between electrons and holes in the screening.", "The attraction between electrons and holes makes the electrons screen more strongly, and that is what narrows the gap.", "Spin–orbit coupling on Te can narrow the gap by tenths of an eV or more where its p or d states form a band edge, above all a degenerate one."], "structure": {"cell": {"a": 5.658}, "sites": [["Be", "4a", 0, 0, 0], ["Te", "4c", 0.25, 0.25, 0.25]], "relaxed_in": "r²SCAN", "starting_structure": "a calculated one from the Materials Project"}, "values": {"band_gap_by_QSGW_with_the_vertex_in_eV": 3.3, "least_direct_gap_by_QSGW_with_the_vertex_in_eV": 5.11}, "notes_on_the_results": {"notes": ["Band gap by QSGW with the vertex: 3.30 eV, indirect, from Γ to X. The least direct gap is 5.11 eV, at Γ.", "Between the two edge states HSE06 gives a gap of 2.69 eV, one step of GW from it gives 3.34, QSGW gives 3.57 and QSGW with the vertex gives 3.30."], "on_the_method": {"caveats": ["The vertex's step is from 27 k-points, with 4 filled bands and 58 empty ones. The numerical error is about ±0.10 eV, its largest part from the first step's extrapolations."], "uncertainty_of_the_calculation": {"band gap": "0.1 eV"}}}, "run_times": {"this_calculation": ["Our DFT code, G₀W₀@HSE06 quasiparticle energies with their ground state, 2 runs (2 atoms, 112 bands, 100 eV screening cutoff): 22 s (4×4×4 k-mesh) and 2.3 min (128 k-points) on 4 vCPUs (Intel Xeon).", "Our DFT code, G₀W₀@r²SCAN quasiparticle energies with their ground state, 4 runs (2 atoms, 2×2×2 k-mesh): from 2 s (112 bands, 100 eV screening cutoff) to 4.5 min (1,521 bands, 600 eV screening cutoff) on 4 vCPUs (Intel Xeon), summing to 5.7 min.", "Our DFT code, r²SCAN single point with band energies, 2 runs (2 atoms, 6×6×6 k-mesh): 1 s (bands at 9 k-points) and 3 s (bands at 3 k-points) on 4 vCPUs (Intel Xeon)."]}}